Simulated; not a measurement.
{"formula": "TlTaV2O8", "space_group": "Pnma", "property": "refractive index and optical absorption", "method": {"name": "r²SCAN by independent particles, moved to HSE06's gap, without excitons, local fields, phonons or spin–orbit coupling", "program": "dft", "known_error": "In our tests on 54 crystals with direct gaps over 1.2 eV, it missed the refractive index measured below the gap by 3% on average, while Abbe numbers were about a quarter too high, and absorption near the edge was often only half the measured."}, "notes": ["If p, d or f levels of Tl form a band edge, spin–orbit coupling mixes them, which can brighten a weak or forbidden transition, though not one that parity forbids, and can shrink the spread between polarisations.", "The onsets share the error of HSE06's gap. In our tests on 25 oxides of early transition metals to which it gave 2 to 4 eV, HSE06 missed the measured gap, mostly an edge of absorption, by 0.4 eV on average, and was usually too wide.", "Coordinates of k are in the reciprocal axes of the conventional cell.", "The remaining notes are on the crystal's structure and ground state.", "In our tests on thirteen oxides of pentavalent V, the gap in r²SCAN was from 13% narrower than the measured one to 30% wider, and more often wider."], "values": {"refractive_index_at_long_wavelengths": 2.12, "electronic_permittivity": 4.5, "refractive_index_at_589_nm": 2.2, "refractive_index_at_589_nm_by_polarisation": {"along a": 2.2, "along b": 2.19, "along c": 2.22}, "birefringence_at_long_wavelengths": 0.035, "birefringence_at_589_nm": 0.034, "abbe_number": 18, "onset_of_direct_absorption_at_1_per_μm_eV": 4.04, "onset_above_band_gap_eV": 0.09, "onset_of_direct_absorption_at_10_per_μm_eV": 4.28, "direct_absorption_at_589_nm_per_μm": 0, "efficiency_of_an_ideal_solar_cell_0.5_μm_thick_by_direct_absorption_percent": 0.0}, "structure": {"cell": {"a": 15.009, "b": 5.601, "c": 8.978}, "sites": [["Tl", "4c", 0.0967, 0.25, 0.061], ["Ta", "4c", 0.1588, 0.25, 0.5043], ["V", "4c", 0.3383, 0.25, 0.2537], ["V", "4c", 0.4386, 0.25, 0.8152], ["O", "4c", 0.0357, 0.25, 0.5829], ["O", "4c", 0.2798, 0.25, 0.4225], ["O", "4c", 0.4441, 0.25, 0.2869], ["O", "4c", 0.4592, 0.25, 0.6365], ["O", "8d", 0.1233, 0.0045, 0.3572], ["O", "8d", 0.1898, 0.0013, 0.6501]], "relaxed_in": "r²SCAN", "starting_structure": "a calculated one from the Materials Project"}, "ground_state": {"method": "r²SCAN", "program": "dft", "energy_above_hull_meV_per_atom": 0, "magnetic_order": "none"}, "notes_on_the_results": {"notes": ["Every transition is moved up by 0.85 eV, which makes the least direct gap 3.95 eV, as in HSE06. That is also its band gap, to within 0.02 eV.", "The transition across r²SCAN's least direct gap, at a point near k = (0, 0.22, 0), is weak: its Kane energy 2|p|²/m is 0.06 eV, as a mean over polarisations (0.00 along a, 0.06 along b and 0.12 along c). That is summed over the 2 transitions within about 0.03 eV of the lowest. The first transition at that point whose mean Kane energy is 1 eV or more lies 0.90 eV higher.", "Some polarisation reaches 1 per μm at 4.01 eV, and at 4.10 eV all of them do, a spread of 0.09 eV. By axis, it is first reached at 4.10 eV along a, 4.01 eV along b and 4.01 eV along c.", "Up to 11 eV, the mean ε₂, smoothed by 0.1 eV, has peaks of 6.4 at 5.3 eV and 5.6 at 7.4 eV."]}, "run_times": {"this_property": ["HSE06 single point with band energies (48 atoms, 8 k-points, bands at 7 k-points): 30 s on 32 vCPUs (AMD EPYC).", "r²SCAN single point with independent-particle optics (48 atoms, 30 k-points, 415 bands, k·p interpolation between the k-points): 93 s on 16 vCPUs (AMD EPYC).", "r²SCAN single point with independent-particle optics (48 atoms, 30 k-points, 1 k-point for the optics, 138 empty bands): 40 s on 16 vCPUs (AMD EPYC).", "Together these used 51 vCPU-minutes."]}}